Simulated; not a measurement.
{"material": "amorphous SiO₂/largely crystalline HfO₂ with an oxide layer of 75% Ti and 25% Ce", "family": "dipole layers between amorphous silica and largely crystalline hafnia", "design": {"dopant": "Ti", "codopant": "Ce", "share": 25}, "added_cations_1e14_per_cm2": {"Ce": 1.81, "Ti": 5.44}, "method": "Learned potentials made this structure. NEP89 quenched the two films, and PET-MAD relaxed them, and then, with every mass set to 25 u, melted the middle of the stack at 5000 K, held it at 3200 K for 4.5 ps, cooled it to 1400 K in 9 ps and then to 100 K, and relaxed it. r²SCAN at 500 eV (PAW, Γ point, dipole correction) then relaxed it for up to 12 steps, towards 0.12 eV/Å. Atoms tagged 0 stayed where the potentials put them, and those tagged 2 moved as one body. The undoped stacks' and crystalline oxides' values were calculated beforehand in the DFT code, with the same PAW files. A threshold shift is the vacuum step of a blank, which is the same stack with a layer of HfO₂, less this stack's.", "check_against_measurements": "This method missed its check: for six elements, differences between mean shifts were 0.32 V off, where 0.25 was allowed and predicting no change gives 0.44. That supports a large change's direction, and not its size. The other quantities are unchecked. No measured shift was compared for Ce. Measured with Ti alone, in other stacks: about +0.25 V for 1 nm of its oxide (Maeng et al., Applied Physics Letters 96, 082905, 2010).", "limits": "There is no silicon channel, gate metal or fixed charge, and the layer was put at the interface by hand. The potentials have no explicit long-range electrostatics. PET-MAD's energies favour large dipoles more than r²SCAN's do, so it probably exaggerates differences between layers. The slab's free faces can set its gap. The melt's height is fixed by an assumed volume for each oxide, which the added thickness mostly repeats.", "note": "This is one small glass. Its step scatters from glass to glass by 0.6 to 1.2 V, depending on the layer, so only the mean of many is a prediction. A state's shares are as the DFT code divides it among the atoms, and another division would give other shares.", "zero_of_the_shifts": "The blank only adds HfO₂ to HfO₂, which should shift nothing, yet its vacuum step lies 0.26 ± 0.05 V from that of the stack with no layer, for an unknown cause. So the zero of these shifts is unsure by about that much, and those from the blank were mostly more negative than the measured ones.", "threshold_shift_of_all_cells_V": {"mean": -0.278, "standard_error": 0.061, "cells": 122, "mean_from_the_stack_with_no_layer": -0.015}, "r2SCAN": {"vacuum_step_hafnia_less_silica_eV": -1.356, "slab_gap_eV": 1.799, "highest_filled_state_shares": {"O": 0.91, "Si": 0.0, "Hf": 0.04, "Ti": 0.0, "Ce": 0.05}, "lowest_empty_state_shares": {"O": 0.04, "Si": 0.0, "Hf": 0.0, "Ti": 0.0, "Ce": 0.95}, "threshold_shift_V": 0.34, "largest_force_left_eV_per_angstrom": 0.106, "dopants": {"Ce": {"effective_coordination_number": 5.46, "oxygen_bond_angstrom": 2.261, "share_of_its_oxygens_on_Si": 0.17, "share_of_its_oxygens_on_Hf": 1.0}, "Ti": {"effective_coordination_number": 4.21, "oxygen_bond_angstrom": 1.864, "share_of_its_oxygens_on_Si": 0.48, "share_of_its_oxygens_on_Hf": 0.38}}, "Si_O_Si_bridges": 41, "oxygens_on_one_Si": 14, "O_O_bonds": 0}, "structure_from_the_learned_potentials": {"cell_angstrom": [10.5, 10.5, 29.0], "elements": "O Si O O O Si Si Si Si O O Si O O O O Si O O O O O O Si O Si O O O O O Si O O O O Si O O Si O O Si O Si Si O O O Si Si Si Si O Si Si O Si O O O Si Si O O O O O O O O O O Hf O O O Hf Hf Hf O O O Hf O O O O Hf Hf Hf Hf O Hf Hf O O O O O Hf Hf O O O Hf Hf Hf O O O O O O O Hf O O O O O O O Hf O O Hf Hf Hf O O Hf O O O O Hf O O O O O O Hf O Ti Ti O Ce O O O Ce O Ti O Ti O O Ti O Ti O O O O O O", "tags": "100111011111110000011000110101110111101010111000010100011101000001110001222211122121211111112122112221212221222211121112211212122111221122112212111111111111111111111111", "positions_angstrom": [[4.438, 9.964, 14.127], [4.524, 10.298, 5.858], [1.972, 4.996, 6.404], [3.173, 0.045, 9.749], [1.499, 4.691, 10.389], [3.134, 2.897, 12.469], [3.104, 3.962, 6.974], [7.948, 6.614, 11.071], [5.975, 8.844, 11.102], [0.767, 8.164, 10.491], [7.995, 6.398, 12.661], [0.969, 9.014, 11.817], [3.198, 1.335, 12.083], [7.029, 5.438, 10.476], [4.598, 0.019, 7.496], [3.506, 0.895, 5.195], [0.924, 6.164, 6.869], [7.426, 4.479, 6.251], [9.435, 8.549, 8.568], [10.042, 3.148, 11.152], [6.112, 10.172, 12.038], [1.912, 10.171, 6.799], [0.801, 6.593, 8.438], [9.848, 1.529, 6.202], [3.591, 1.469, 18.152], [4.835, 6.003, 14.71], [3.828, 8.836, 5.634], [0.867, 0.12, 11.307], [4.62, 3.964, 6.307], [1.628, 3.413, 12.682], [3.805, 6.059, 10.537], [10.32, 7.456, 9.397], [3.237, 8.404, 8.152], [1.806, 1.354, 19.925], [4.812, 5.587, 13.113], [0.119, 5.512, 12.572], [2.529, 0.215, 11.208], [7.57, 10.186, 7.451], [2.227, 3.056, 16.223], [2.565, 8.672, 6.678], [4.866, 2.568, 16.307], [9.697, 3.078, 6.609], [3.704, 3.388, 15.519], [7.377, 8.11, 10.818], [4.03, 6.562, 12.058], [2.15, 1.126, 6.078], [9.974, 0.565, 7.515], [9.91, 5.659, 6.485], [6.497, 2.114, 6.838], [3.089, 4.69, 10.056], [7.138, 0.727, 6.268], [6.027, 10.02, 13.677], [8.919, 4.444, 6.957], [8.658, 4.427, 8.575], [4.135, 9.626, 8.781], [7.33, 4.187, 9.505], [5.398, 9.183, 9.637], [0.622, 4.25, 11.702], [6.092, 4.233, 8.453], [2.634, 9.298, 12.073], [2.488, 2.455, 6.974], [8.942, 10.105, 8.333], [6.124, 3.7, 6.91], [1.508, 7.546, 6.195], [8.492, 1.073, 5.423], [4.984, 7.865, 11.907], [8.815, 0.369, 9.802], [9.337, 6.526, 10.261], [3.309, 4.565, 8.439], [6.03, 0.002, 5.322], [0.724, 1.404, 5.345], [3.739, 3.594, 11.113], [3.612, 2.685, 21.987], [5.362, 3.802, 22.269], [0.116, 5.212, 21.787], [5.356, 5.173, 23.738], [7.008, 4.079, 18.154], [5.316, 2.804, 18.464], [7.098, 5.472, 19.666], [7.115, 1.219, 23.378], [7.113, 10.462, 21.796], [1.823, 9.316, 20.081], [1.861, 10.422, 23.75], [2.71, 8.443, 14.144], [7.11, 7.936, 21.979], [3.818, 6.824, 17.983], [8.886, 6.574, 20.016], [9.256, 7.015, 15.017], [5.472, 8.113, 18.392], [3.557, 0.127, 19.729], [0.077, 5.365, 19.595], [1.961, 2.771, 18.472], [3.601, 5.213, 21.787], [8.593, 2.818, 18.205], [8.866, 3.8, 22.272], [8.859, 5.175, 23.739], [1.719, 4.025, 20.098], [5.394, 4.081, 20.14], [8.868, 10.423, 23.748], [5.363, 10.423, 23.752], [5.36, 9.053, 22.279], [3.668, 5.539, 19.659], [3.609, 10.461, 21.795], [4.201, 7.459, 14.938], [0.115, 2.686, 21.989], [3.606, 6.464, 23.372], [1.863, 3.803, 22.275], [0.195, 0.084, 19.605], [0.114, 10.463, 21.791], [0.109, 7.937, 21.982], [5.366, 2.366, 23.798], [1.855, 7.616, 23.802], [6.95, 1.552, 18.029], [5.574, 9.162, 16.581], [8.852, 2.639, 16.124], [3.614, 1.216, 23.378], [8.874, 4.036, 19.981], [5.395, 6.613, 19.924], [1.849, 6.502, 19.635], [1.865, 2.365, 23.805], [5.36, 7.613, 23.8], [10.496, 9.328, 17.897], [6.723, 0.716, 14.56], [7.108, 6.466, 23.368], [1.534, 7.186, 15.348], [7.105, 5.212, 21.783], [7.12, 0.27, 19.679], [8.861, 9.054, 22.275], [0.115, 1.214, 23.379], [6.398, 6.03, 15.145], [10.413, 6.683, 17.992], [8.861, 7.986, 18.562], [7.117, 2.686, 21.984], [8.856, 7.615, 23.799], [0.568, 1.287, 17.643], [0.102, 3.814, 17.925], [1.858, 9.054, 22.275], [3.608, 7.936, 21.988], [3.979, 4.964, 15.588], [5.336, 1.348, 19.936], [1.859, 5.174, 23.749], [8.864, 2.366, 23.805], [7.274, 9.318, 18.379], [0.108, 6.467, 23.372], [2.645, 6.892, 12.807], [0.413, 0.134, 16.175], [8.572, 1.218, 14.721], [6.887, 8.681, 14.007], [1.874, 7.791, 17.783], [3.615, 9.384, 18.123], [8.72, 1.375, 12.874], [2.036, 9.798, 15.732], [4.431, 0.182, 16.287], [9.042, 9.293, 20.163], [0.268, 3.225, 15.931], [0.218, 4.699, 15.058], [8.845, 1.781, 11.067], [3.8, 2.941, 13.945], [8.972, 1.312, 19.551], [0.272, 6.431, 14.223], [5.33, 9.319, 20.098], [7.608, 7.067, 14.281], [3.602, 4.034, 18.33], [0.532, 8.46, 13.244], [7.174, 6.866, 18.119], [9.204, 10.242, 15.548], [0.273, 1.576, 14.965], [7.494, 2.818, 10.369]]}, "structure_after_r2SCAN": {"cell_angstrom": [10.5, 10.5, 29.0], "elements": "O Si O O O Si Si Si Si O O Si O O O O Si O O O O O O Si O Si O O O O O Si O O O O Si O O Si O O Si O Si Si O O O Si Si Si Si O Si Si O Si O O O Si Si O O O O O O O O O O Hf O O O Hf Hf Hf O O O Hf O O O O Hf Hf Hf Hf O Hf Hf O O O O O Hf Hf O O O Hf Hf Hf O O O O O O O Hf O O O O O O O Hf O O Hf Hf Hf O O Hf O O O O Hf O O O O O O Hf O Ti Ti O Ce O O O Ce O Ti O Ti O O Ti O Ti O O O O O O", "tags": "100111011111110000011000110101110111101010111000010100011101000001110001222211122121211111112122112221212221222211121112211212122111221122112212111111111111111111111111", "positions_angstrom": [[4.669, 9.908, 13.921], [4.524, 10.298, 5.858], [1.972, 4.996, 6.404], [3.181, 0.079, 9.699], [1.598, 4.744, 10.392], [3.251, 2.872, 12.372], [3.104, 3.962, 6.974], [8.003, 6.562, 11.039], [6.065, 8.83, 11.012], [0.762, 8.16, 10.475], [8.144, 6.361, 12.625], [1.024, 9.0, 11.785], [3.258, 1.299, 12.047], [7.05, 5.389, 10.504], [4.598, 0.019, 7.496], [3.506, 0.895, 5.195], [0.924, 6.164, 6.869], [7.426, 4.479, 6.251], [9.435, 8.549, 8.568], [10.136, 3.175, 11.091], [6.318, 10.177, 11.889], [1.912, 10.171, 6.799], [0.801, 6.593, 8.438], [9.848, 1.529, 6.202], [3.908, 1.373, 17.89], [5.052, 5.978, 14.586], [3.828, 8.836, 5.634], [0.913, 0.108, 11.306], [4.62, 3.964, 6.307], [1.754, 3.404, 12.629], [3.962, 6.036, 10.463], [10.321, 7.452, 9.382], [3.237, 8.404, 8.152], [2.119, 1.225, 19.648], [5.028, 5.578, 12.99], [0.216, 5.504, 12.54], [2.563, 0.208, 11.165], [7.57, 10.186, 7.451], [2.517, 2.922, 15.998], [2.565, 8.672, 6.678], [5.175, 2.521, 16.068], [9.697, 3.078, 6.609], [3.98, 3.342, 15.34], [7.43, 8.042, 10.732], [4.188, 6.535, 11.974], [2.15, 1.126, 6.078], [9.974, 0.565, 7.515], [9.91, 5.659, 6.485], [6.497, 2.114, 6.838], [3.172, 4.696, 10.031], [7.138, 0.727, 6.268], [6.268, 9.994, 13.516], [8.919, 4.444, 6.957], [8.658, 4.427, 8.575], [4.135, 9.626, 8.781], [7.335, 4.166, 9.497], [5.422, 9.166, 9.584], [0.724, 4.248, 11.67], [6.092, 4.233, 8.453], [2.706, 9.258, 11.958], [2.488, 2.455, 6.974], [8.942, 10.105, 8.333], [6.124, 3.7, 6.91], [1.508, 7.546, 6.195], [8.492, 1.073, 5.423], [5.056, 7.904, 11.863], [8.846, 0.357, 9.796], [9.378, 6.466, 10.22], [3.309, 4.565, 8.439], [6.03, 0.002, 5.322], [0.724, 1.404, 5.345], [3.831, 3.551, 11.01], [3.943, 2.557, 21.686], [5.693, 3.674, 21.967], [0.446, 5.084, 21.485], [5.686, 5.045, 23.436], [7.335, 3.979, 17.881], [5.65, 2.708, 18.201], [7.424, 5.377, 19.376], [7.446, 1.091, 23.076], [7.444, 10.334, 21.495], [2.143, 9.18, 19.757], [2.192, 10.294, 23.448], [2.948, 8.423, 13.989], [7.441, 7.808, 21.678], [4.156, 6.727, 17.731], [9.202, 6.462, 19.714], [9.47, 6.98, 14.998], [5.802, 8.009, 18.094], [3.88, 0.016, 19.444], [0.407, 5.261, 19.316], [2.276, 2.661, 18.222], [3.932, 5.085, 21.485], [8.915, 2.718, 17.978], [9.197, 3.672, 21.97], [9.19, 5.047, 23.437], [2.043, 3.91, 19.819], [5.717, 3.979, 19.85], [9.199, 10.295, 23.447], [5.694, 10.295, 23.45], [5.691, 8.925, 21.977], [4.009, 5.433, 19.376], [3.94, 10.333, 21.493], [4.414, 7.433, 14.813], [0.446, 2.558, 21.688], [3.937, 6.336, 23.071], [2.194, 3.675, 21.974], [0.498, -0.032, 19.325], [0.445, 10.335, 21.489], [0.44, 7.809, 21.68], [5.697, 2.238, 23.496], [2.186, 7.488, 23.5], [7.282, 1.454, 17.76], [5.908, 9.13, 16.32], [9.133, 2.606, 15.894], [3.945, 1.088, 23.076], [9.197, 3.922, 19.71], [5.739, 6.516, 19.648], [2.184, 6.38, 19.367], [2.196, 2.237, 23.504], [5.691, 7.485, 23.498], [10.806, 9.236, 17.598], [6.911, 0.687, 14.427], [7.438, 6.338, 23.066], [1.778, 7.199, 15.251], [7.436, 5.084, 21.481], [7.445, 0.151, 19.387], [9.192, 8.926, 21.973], [0.446, 1.086, 23.077], [6.6, 6.0, 15.057], [10.76, 6.58, 17.737], [9.186, 7.863, 18.25], [7.448, 2.559, 21.683], [9.187, 7.488, 23.497], [0.83, 1.211, 17.377], [0.419, 3.713, 17.678], [2.189, 8.926, 21.974], [3.939, 7.808, 21.686], [4.185, 4.923, 15.435], [5.656, 1.23, 19.646], [2.19, 5.046, 23.447], [9.195, 2.238, 23.503], [7.614, 9.214, 18.088], [0.439, 6.34, 23.07], [2.791, 6.821, 12.724], [0.658, 0.053, 15.926], [8.776, 1.184, 14.59], [7.136, 8.66, 13.822], [2.206, 7.726, 17.57], [3.943, 9.294, 17.829], [8.873, 1.347, 12.757], [2.333, 9.812, 15.501], [4.708, 0.139, 16.043], [9.376, 9.16, 19.86], [0.559, 3.143, 15.71], [0.537, 4.687, 14.967], [8.924, 1.804, 10.988], [4.048, 2.93, 13.768], [9.294, 1.193, 19.294], [0.482, 6.431, 14.16], [5.657, 9.205, 19.793], [7.823, 7.057, 14.236], [3.916, 3.924, 18.058], [0.662, 8.431, 13.223], [7.496, 6.763, 17.813], [9.404, 10.194, 15.374], [0.516, 1.494, 14.727], [7.518, 2.792, 10.344]]}, "run_times": ["melt and quench of 2 cells with the learned potential PET-MAD, 64 runs (168 atoms): 2,931 to 5,860 s each on 4 vCPUs (AMD EPYC).", "r²SCAN relaxation, 128 runs (168 atoms): 215 to 11,271 s each on 16 vCPUs (AMD EPYC, Intel Xeon).", "HSE06 single point, 4 runs (168 atoms): 455 to 694 s each on 16 vCPUs (AMD EPYC)."]}